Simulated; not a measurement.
{"formula": "K3AgMnCl6", "space_group": "R-3c", "property": "altermagnetism and spin splitting", "method": {"name": "r²SCAN+U+rVV10 (U = 1.7 eV on Mn)", "program": "dft", "known_error": "Its classing of a given order agreed with a second analysis for all 137 antiferromagnets in our tests, and r²SCAN overstated the largest splitting by 40% in the one metal that we set against photoemission (Yang et al., arXiv:2405.12575)."}, "notes": ["These values belong to the calculated collinear order, which may well not be the real one, and another order would have others.", "The remaining notes are on the crystal's structure and ground state.", "In our tests on five chlorides and bromides, the gap in r²SCAN with a U was up to 1.5 eV too narrow.", "r²SCAN+U+rVV10 can choose the wrong magnetic order, or give one to a crystal that really has none."], "caution": "Some of these results are doubtful; see the notes after them.", "structure": {"cell": {"a": 11.92, "c": 13.656}, "sites": [["K", "18e", 0.3802, 0, 0.25], ["Ag", "6a", 0, 0, 0.25], ["Mn", "6b", 0, 0, 0], ["Cl", "36f", 0.0282, 0.1835, 0.3888]], "relaxed_in": "r²SCAN+U+rVV10 (U = 1.7 eV on Mn)", "starting_structure": "a guess, made by putting other elements into another crystal's structure, and relaxing or resizing it with learned potentials"}, "values": {"is_altermagnet": true, "largest_spin_moment_within_a_sphere_μB": 4.49, "wave_type": "g", "mean_splitting_in_the_top_1_eV_of_filled_states_eV": 0.005, "mean_splitting_in_the_bottom_1_eV_of_empty_states_eV": 0.008, "largest_splitting_in_those_filled_states_eV": 0.052, "is_clearly_below_other_sorts_of_order": false, "best_other_order_less_best_altermagnet_meV_per_magnetic_atom": -0.1}, "ground_state": {"method": "r²SCAN+U+rVV10", "program": "dft", "energy_above_hull_meV_per_atom": 0, "magnetic_order": "antiferromagnetic", "kind_of_order_is_decided_in_this_method": false}, "notes_on_the_results": {"notes": ["In the calculated order, spins are opposed in all of the Mn–Mn pairs at 6.83 Å and in all at 7.25 Å. The real crystal's pattern can be another.", "It is an altermagnet, of g-wave type. No translation or inversion takes one spin's atoms to the other's, but a twofold rotation does. So the two spins' bands are split, with a sign that changes across four surfaces through Γ. Of the orders that were searched, the best that isn't an altermagnet lies within 0.5 meV per Mn of it, which is too close to rank. That compares the best order of each sort on the structure and k-points of the search's rougher runs, and so leaves out what each gains by relaxing. An order that alternates from cell to cell is no altermagnet. For each of the 3 distinct ways to double the cell, the one that is most like this order was also run, with no atom moved from this order's own relaxed structure. The lowest of those, which alternates across the (021) planes, lies within 0.5 meV per Mn of it, which is too close to rank. The energy that is given for the best other order counts the lowest of the doubled cells too.", "The splittings leave out spin–orbit coupling, and are between each band and the same band of the other spin at its k-point. A mean splitting is over a mesh of 251 k-points that is skewed to keep off the planes where symmetry allows no splitting. The largest splitting found in the top 1 eV of the filled states is 0.052 eV, between −0.20 and −0.15 eV from the valence top, at a point near k = (0.19, 0.43, 0.16). Bands are paired in order of energy, which understates a splitting where they cross. Here k is in the reciprocal axes of the conventional cell.", "The remaining notes are on the crystal's structure and ground state.", "The magnetic order is undecided, since the lowest states are too close to rank with confidence.", "The gap depends on the order: in r²SCAN+U+rVV10 and on the same k-points, another state, with a net moment of 5.0 μB per formula unit, has a gap that is 0.14 eV narrower."]}, "run_times": {"this_property": ["r²SCAN+U+rVV10 single point with band energies (22 atoms, 108 k-points, bands at 125 k-points, spin-polarised): 89 s on 16 vCPUs (Intel Xeon).", "r²SCAN+U+rVV10 single point, 4 runs (spin-polarised): from 25 s (22 atoms, 4×4×4 k-mesh) to 67 s (44 atoms, 32 k-points) on 16 vCPUs (Intel Xeon), summing to 3.5 min.", "Together these used 79 vCPU-minutes."]}}